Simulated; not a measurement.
{"material": "amorphous As₁₇Ge₁₆Se₆₇", "family": "infrared chalcogenide glasses", "design": {"base": "Se", "second": "As", "second_percent": 17, "third": "Ge", "third_percent": 16, "fourth": null, "fourth_percent": 0}, "nominal_atomic_percent": {"As": 17.0, "Ge": 16.0, "Se": 67.0}, "method": "One cell of this glass, which learned potentials quenched from the melt and DFT then relaxed. One cell's values scatter about the glass's. The melts were cooled under a load, which was chosen to bring six trial glasses near their measured densities. So fast a quench leaves more disorder than a real glass has, and the composition may really crystallise or unmix. VASP then calculated the cells in r²SCAN+rVV10 at one k-point, without spin. A cell counts as relaxed if no force is over 0.15 eV/Å. A learned potential proposes how the ions follow a strain or a field, and directions in which it slides are pinned. That can leave one cell's modulus a fifth too high. The moduli are Voigt's averages, an upper bound. Neighbours are counted within 0.4 Å of the sum of their covalent radii but not across four-membered rings, and their means are over the atoms. The mean bond length averages each kind of bond's median. The formation energy is from the elements' crystals and molecules, whose runs had their own cutoff and k-meshes, with no correction. The electrons' responses are plain r²SCAN's. The spectrum is of independent electrons on a finer mesh, with the empty bands raised by HSE06's shift. Tauc's line is fitted where α is 100,000 to 400,000 per cm. The index is at 1550 nm, from that spectrum alone. The index leaves out the defects' absorption, below the Tauc gap or under 0.25 eV in r²SCAN. A nearly gapless cell's index can be a fifth from the others'.", "check_against_measurements": {"summary": "Against measurements on chalcogenide films and glasses, this method's mean error, and its root-mean-square error in a change, were: density 3% low and 4% (32 cases, and 1 with no value); Young's modulus 14% low and 20% (32 cases); index 7% high and 11% (18 cases); dielectric constant κ 4% high and 24% (8 cases, and 2 with no value); Tauc gap 22% low and 29% (27 cases). Over amorphous materials of all sorts, they were 1% high and 2% for 50 bond lengths, and 1% high and 13% for 53 coordination numbers. Between like materials the Tauc gap did no better than predicting no change. There were too few cases to judge dielectric constant κ. No formation energy or thermal conductivity was compared.", "properties": {"density": {"bar": "met", "least_change_taken_as_resolved": "10%"}, "Young's modulus": {"bar": "missed, with an error in a change of 20%, against a bar of 13% and 44% for predicting no change", "least_change_taken_as_resolved": "22%"}, "refractive index": {"bar": "missed, with an error in a change of 11%, against a bar of 3.5% and 22% for predicting no change", "least_change_taken_as_resolved": "13%"}, "mean bond length": {"bar": "missed, with an error in a change of 2.7% among films, against a bar of 2% and 22% for predicting no change", "least_change_taken_as_resolved": "4%"}, "mean coordination number": {"bar": "missed, with an error in a change of 13% (15% among films), against a bar of 10% and 69% for predicting no change", "least_change_taken_as_resolved": "17%"}}, "failed": {"Tauc gap, between like materials": "an error in a change of 29%, against a bar of 9% and 24% for predicting no change"}}, "atoms_in_the_cell": {"As": 16, "Ge": 16, "Se": 65}, "density_g_per_cm3": 4.23, "youngs_modulus_gpa": 14.102, "mean_coordination": 2.515, "mean_bond_length_angstrom": 2.398, "formation_energy_ev_per_atom": -0.113, "static_dielectric_constant": 10.819, "refractive_index": 2.608, "tauc_gap_ev": 1.569, "bulk_modulus_gpa": 11.144, "shear_modulus_gpa": 5.47, "electronic_dielectric_constant": 6.656, "hse06_gap_between_levels_at_gamma_ev": 1.531, "failures": [], "structure_from_the_learned_potential": {"cubic_cell_side_angstrom": 14.399, "positions_angstrom": {"As": [[10.949, 3.499, 5.53], [0.34, 13.421, 12.048], [2.928, 2.195, 0.186], [9.56, 12.27, 8.252], [5.839, 3.22, 4.961], [5.311, 13.302, 6.876], [5.611, 4.807, 11.712], [10.597, 9.585, 6.222], [11.415, 14.114, 1.117], [7.41, 8.952, 12.609], [3.924, 10.437, 11.204], [1.67, 8.374, 1.32], [6.443, 1.845, 14.009], [7.509, 8.434, 6.838], [3.918, 14.115, 12.127], [12.926, 9.977, 0.856]], "Ge": [[7.689, 5.043, 3.096], [6.869, 5.33, 8.153], [6.443, 10.272, 0.899], [9.953, 5.813, 1.223], [13.086, 6.548, 9.301], [11.375, 5.894, 12.41], [14.098, 4.905, 6.903], [10.475, 1.088, 7.547], [0.365, 12.523, 3.103], [5.655, 11.889, 3.426], [14.388, 8.016, 12.382], [1.861, 5.293, 2.104], [3.282, 7.884, 8.379], [1.162, 0.398, 9.304], [11.142, 2.723, 0.056], [13.326, 10.948, 5.729]], "Se": [[9.528, 1.261, 0.937], [2.141, 7.946, 13.347], [5.374, 7.092, 7.346], [0.909, 12.509, 9.862], [1.601, 10.589, 3.806], [7.693, 10.803, 2.856], [8.079, 2.96, 4.124], [2.02, 5.349, 6.248], [2.109, 3.621, 3.803], [3.505, 7.005, 2.123], [6.197, 3.211, 7.396], [10.733, 1.103, 5.187], [5.625, 8.722, 11.006], [5.886, 2.416, 11.711], [10.461, 3.408, 7.912], [13.08, 13.078, 4.667], [13.985, 0.975, 7.639], [13.693, 5.748, 12.712], [12.275, 10.425, 7.771], [10.443, 7.427, 13.982], [0.008, 6.783, 2.085], [4.309, 10.997, 1.688], [10.671, 12.535, 13.852], [3.983, 4.565, 9.952], [9.374, 11.669, 5.899], [5.452, 14.063, 14.029], [7.645, 11.152, 9.256], [10.418, 3.713, 12.4], [7.573, 5.453, 10.39], [2.57, 6.43, 10.127], [12.17, 14.237, 8.654], [7.123, 11.261, 13.272], [8.591, 9.037, 8.868], [2.303, 12.831, 13.345], [12.991, 9.882, 12.847], [13.993, 4.349, 9.221], [8.632, 6.308, 6.837], [5.779, 14.256, 3.303], [10.921, 6.779, 10.263], [4.919, 11.299, 5.615], [13.374, 3.41, 5.262], [11.768, 4.35, 1.648], [4.938, 12.529, 10.585], [12.182, 9.42, 4.332], [1.957, 7.7, 6.388], [9.346, 6.748, 3.317], [3.296, 0.156, 6.418], [10.667, 10.834, 1.053], [8.46, 0.037, 8.273], [12.778, 6.869, 6.971], [12.895, 1.15, 14.232], [1.537, 1.695, 2.197], [2.271, 14.006, 3.027], [7.89, 4.717, 0.74], [3.209, 1.291, 8.485], [6.478, 8.022, 0.252], [14.124, 12.087, 0.86], [0.101, 8.373, 10.009], [0.755, 1.344, 11.433], [1.268, 10.828, 6.12], [4.919, 3.131, 1.054], [1.577, 4.141, 0.008], [5.654, 5.542, 4.17], [6.909, 14.38, 5.383], [3.369, 10.186, 8.826]]}}, "structure_relaxed_by_dft": {"cubic_cell_side_angstrom": 14.329, "positions_angstrom": {"As": [[11.236, 3.793, 5.451], [0.195, 13.29, 11.582], [2.639, 1.861, 0.682], [9.469, 12.472, 7.984], [5.624, 3.448, 5.093], [5.075, 13.184, 6.89], [5.782, 4.338, 11.929], [10.123, 9.668, 5.908], [11.385, 13.782, 1.007], [7.828, 9.278, 12.605], [4.417, 10.642, 11.653], [1.659, 8.483, 1.175], [6.305, 1.555, 14.276], [7.6, 8.419, 7.008], [3.758, 14.199, 12.175], [12.364, 9.71, 0.685]], "Ge": [[7.713, 5.003, 3.201], [6.954, 5.35, 8.314], [6.371, 10.091, 1.016], [9.988, 5.601, 1.206], [13.135, 6.57, 9.071], [11.556, 5.666, 12.266], [0.069, 5.197, 6.542], [10.484, 1.221, 7.268], [0.273, 12.098, 2.922], [5.438, 11.658, 3.52], [14.115, 8.139, 12.12], [1.771, 5.3, 1.815], [3.474, 7.705, 9.196], [1.023, 0.637, 8.974], [11.367, 2.562, 0.143], [12.963, 10.917, 5.59]], "Se": [[9.651, 1.203, 0.984], [1.869, 8.717, 13.03], [5.435, 7.129, 7.71], [1.027, 12.642, 9.371], [1.136, 10.004, 3.791], [7.497, 10.535, 3.063], [7.848, 2.931, 4.326], [2.195, 6.006, 5.774], [2.338, 4.043, 3.68], [3.471, 6.969, 1.527], [6.04, 3.355, 7.544], [10.849, 1.43, 4.931], [6.084, 9.067, 10.943], [6.355, 2.007, 11.844], [10.767, 3.481, 7.84], [12.975, 13.01, 4.426], [13.814, 1.111, 7.265], [13.895, 5.784, 12.475], [11.748, 10.324, 7.567], [10.397, 7.123, 13.778], [14.292, 6.875, 1.742], [4.182, 10.692, 1.725], [10.582, 12.495, 13.453], [3.897, 4.216, 10.454], [9.023, 11.832, 5.673], [4.978, 13.87, 14.252], [7.759, 11.283, 9.268], [10.72, 3.45, 12.351], [7.623, 5.277, 10.569], [3.159, 6.338, 11.151], [12.104, 14.032, 8.147], [6.97, 11.394, 13.447], [8.777, 9.172, 8.947], [2.054, 12.712, 13.016], [12.409, 9.686, 12.597], [0.188, 4.646, 8.889], [8.739, 6.29, 7.022], [5.538, 14.02, 3.292], [10.973, 6.409, 10.09], [4.67, 11.129, 5.709], [13.629, 3.604, 4.998], [11.875, 4.251, 1.718], [4.989, 12.794, 10.645], [11.805, 9.416, 4.144], [2.045, 7.855, 7.306], [9.456, 6.644, 3.278], [3.002, 14.224, 6.27], [10.181, 10.794, 0.667], [8.395, 0.321, 8.029], [12.71, 6.875, 6.751], [13.094, 0.938, 0.096], [1.972, 1.473, 2.971], [2.222, 13.33, 2.62], [7.912, 4.486, 0.866], [3.006, 1.531, 7.977], [6.898, 7.987, 0.126], [13.827, 11.637, 0.698], [14.263, 8.539, 9.802], [0.492, 1.339, 11.177], [0.917, 10.609, 6.052], [4.726, 3.072, 0.982], [1.358, 3.783, 0.024], [5.718, 5.733, 4.216], [6.637, 14.308, 5.361], [3.254, 10.033, 9.569]]}}, "run_times": ["melt and quench on a learned NEP in LAMMPS, and an anneal on PET-MAD-S 1.6, 6 runs (97 to 103 atoms): 1,242 to 1,431 s each on 4 vCPUs (AMD EPYC).", "r²SCAN+rVV10 relaxation in VASP, 6 runs (97 to 103 atoms): 493 to 4,896 s each on 16 vCPUs (AMD EPYC, Intel Xeon).", "r²SCAN response to a field in VASP, 4 runs (97 to 103 atoms): 1,890 to 2,757 s each on 16 vCPUs (AMD EPYC).", "r²SCAN+rVV10 force constants in VASP, 4 runs (97 to 103 atoms): 603 to 766 s each on 16 vCPUs (AMD EPYC, Intel Xeon).", "r²SCAN+rVV10 elastic constants in VASP, 6 runs (97 to 103 atoms): 705 to 1,180 s each on 16 vCPUs (AMD EPYC, Intel Xeon).", "HSE06 levels in VASP, 4 runs (97 to 103 atoms): 211 to 236 s each on 16 vCPUs (AMD EPYC, Intel Xeon).", "r²SCAN optical spectrum in VASP, 4 runs (97 to 103 atoms): 424 to 790 s each on 16 vCPUs (AMD EPYC, Intel Xeon)."]}